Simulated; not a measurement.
{"material": "amorphous Sb₂₇Ge₁₇Te₅₀Se₆", "nominal_atomic_percent": {"Ge": 17.0, "Sb": 27.0, "Se": 6.0, "Te": 50.0}, "how_its_cells_were_made": "A learned potential (a NEP) cooled 6 melts of about 100 atoms (starting temperature 1200 K) at 0.7 to 6.3 K/ps, under 0.3 GPa, and another, PET-MAD, annealed them. VASP, in r²SCAN+rVV10 without spin, then relaxed each glass's atoms and volume at 0 K. The melts were cooled under a load, which was chosen to bring six trial glasses near their measured densities. So fast a quench leaves more disorder than a real glass has, and the composition may really crystallise or unmix.", "cell": "Number 4 of 6. One cell's values scatter about the glass's.", "atoms_in_the_cell": {"Ge": 17, "Sb": 28, "Se": 6, "Te": 51}, "structure": {"method": "A learned potential's quench, last relaxed in r²SCAN+rVV10 by our DFT code.", "cubic_cell_side_angstrom": 15.141, "positions_angstrom": {"Ge": [[0.37, 14.87, 8.81], [3.83, 5.97, 14.9], [5.31, 9.91, 14.79], [10.94, 0.01, 5.59], [14.36, 3.02, 3.16], [2.47, 12.01, 9.75], [5.02, 10.88, 7.5], [12.23, 11.89, 3.83], [11.13, 2.38, 4.75], [6.28, 5.26, 2.8], [0.04, 14.09, 11.27], [6.48, 7.38, 12.43], [9.41, 3.08, 13.86], [4.24, 3.64, 5.19], [8.65, 1.89, 11.73], [13.45, 4.93, 14.36], [12.38, 11.94, 1.24]], "Sb": [[9.92, 8.19, 9.94], [6.2, 9.23, 4.42], [11.19, 8.26, 1.8], [0.95, 3.21, 7.34], [5.04, 2.69, 13.01], [3.38, 14.91, 6.32], [12.0, 4.14, 11.34], [0.8, 2.9, 13.0], [0.94, 7.61, 7.42], [1.86, 3.19, 0.55], [4.1, 14.08, 10.36], [6.51, 0.29, 3.86], [8.66, 10.9, 12.72], [13.56, 1.79, 7.63], [7.7, 13.05, 5.17], [12.04, 7.81, 5.72], [12.64, 11.15, 10.68], [0.51, 13.78, 2.52], [3.99, 7.06, 6.42], [0.69, 9.67, 1.67], [10.73, 0.31, 0.81], [4.4, 11.72, 1.8], [15.06, 5.41, 5.76], [7.72, 4.97, 9.28], [14.37, 7.92, 10.97], [10.77, 14.49, 9.53], [8.85, 4.61, 2.22], [12.76, 13.28, 6.12]], "Se": [[11.93, 2.88, 2.58], [2.7, 0.72, 8.97], [6.41, 2.45, 10.83], [13.69, 13.86, 0.78], [0.04, 1.48, 1.35], [1.17, 6.66, 9.83]], "Te": [[1.95, 11.8, 0.3], [13.52, 7.58, 3.31], [4.84, 3.12, 2.58], [8.99, 0.11, 7.3], [13.82, 9.31, 7.44], [5.84, 13.24, 8.31], [10.48, 11.73, 8.92], [2.99, 4.13, 11.74], [5.39, 6.58, 9.74], [6.34, 5.67, 5.43], [5.62, 11.93, 12.95], [9.22, 6.67, 7.57], [14.17, 2.59, 10.35], [7.42, 11.27, 2.88], [6.3, 4.96, 14.17], [8.15, 1.31, 0.34], [11.75, 1.7, 13.72], [11.26, 9.44, 12.56], [12.66, 13.65, 12.05], [1.0, 12.58, 7.67], [13.54, 9.89, 0.01], [9.35, 7.01, 3.61], [8.69, 14.39, 11.38], [11.13, 6.19, 15.01], [9.03, 6.06, 11.66], [15.13, 5.15, 1.45], [3.88, 14.45, 3.2], [14.99, 11.24, 3.9], [3.65, 9.76, 9.4], [12.44, 6.34, 9.56], [7.22, 9.62, 7.04], [5.68, 1.48, 6.35], [9.86, 13.91, 3.52], [10.2, 12.62, 0.04], [2.31, 6.06, 4.31], [7.83, 8.83, 14.56], [7.34, 9.61, 10.56], [10.17, 2.72, 9.66], [3.79, 10.64, 5.19], [8.59, 2.98, 4.58], [1.56, 0.17, 13.05], [14.46, 15.11, 4.84], [5.46, 13.65, 0.01], [3.78, 8.25, 13.37], [10.59, 10.09, 4.89], [0.97, 11.68, 11.82], [3.79, 4.82, 8.17], [15.13, 6.88, 13.45], [1.96, 1.95, 5.01], [5.01, 7.33, 1.82], [11.99, 4.0, 6.59]]}}, "density": {"method": "The volume that VASP's r²SCAN+rVV10 gave after the learned potential's quench.", "known_error": "It was about 4% under the measured density in 32 chalcogenide glasses and films.", "g_per_cm3": 5.56}, "thermal_conductivity": {"method": "Calculated by the harmonic theory of Allen and Feldman, in r²SCAN+rVV10 without spin, by our plane-wave PAW DFT code. That relaxed the cell's atoms again at its volume, to 0.003 eV/Å, and found its force constants by perturbation theory, at 300 eV and Γ. They were interpolated to 4×4×4 wavevectors, with the long-ranged forces of the Born charges. A mode's diffusivity sums its couplings to the others by the heat flux, and we gave that sum's delta function a Gaussian's standard deviation of 0.28 meV, which is four spacings of the lower half of the modes. The modes have Bose–Einstein statistics, and the structure is frozen at every temperature. Anharmonicity, the long free paths of sound waves, any electrons' heat and a film's interfaces are left out.", "known_error": "It usually reads low, and it failed its check on changes. For about 35 chalcogenide glasses and films at room temperature, it gave a median of about 0.75 of the measured value, and 0.6 to 1.15 for eight in ten. Most bulk selenides read about 0.7, as did Ge₂Sb₂Te₅, the best-measured film, while one laboratory's films and two Te-rich glasses mostly read high. It followed the changes among bulk Ge–Ga–Se glasses, but among like tellurides it did worse than assuming none. Other temperatures are unchecked, and many such glasses soften or crystallise below 600 K.", "at_300_k_w_per_m_k": 0.136, "along_x_y_and_z_at_300_k_w_per_m_k": [0.148, 0.132, 0.129], "by_temperature_w_per_m_k": {"100 K": 0.127, "150 K": 0.133, "200 K": 0.135, "250 K": 0.136, "300 K": 0.136, "400 K": 0.137, "500 K": 0.137, "600 K": 0.137}}, "dielectric_response": {"method": "Perturbation theory in r²SCAN+rVV10 by our DFT code, on one shifted k-point, with the ions' part from the harmonic modes at Γ. One soft mode can dominate that part in a cell.", "known_error": "These weren't checked against measurements, and defect levels in a quenched cell's gap can inflate them. In 99 chalcogenide cells the electronic constant was a median 6% above that of a method in VASP, and the static one 9%. In this cell, the program warned that the k-points may be too few for this response.", "electronic_dielectric_constant": 16.9, "static_dielectric_constant": 30.3, "mean_born_charges_e": {"Ge": 2.03, "Sb": 2.52, "Se": -2.33, "Te": -1.78}}, "notes_on_the_results": {"remarks": ["5 of the 6 melts showed Bragg peaks at first, and ended amorphous only when cooled again, faster."]}, "run_times": ["r²SCAN+rVV10 relaxation, perturbation theory with a field and Allen–Feldman sums in our DFT code (102 atoms): 2,983 s on 16 vCPUs (AMD EPYC)."]}